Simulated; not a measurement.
{"formula": "SrPt2CuSi2", "space_group": "P-3m1", "property": "electric field gradients and quadrupole couplings", "method": {"name": "r²SCAN", "program": "dft", "known_error": "These runs use's own PAW data, which differ from the ground state's."}, "notes": ["The gradients are for atoms at rest. Vzz is the tensor's principal value of largest size. A coupling is the size of eQVzz/h, for the isotope's tabulated quadrupole moment Q (Stone, IAEA, INDC(NDS)-0833, 2021).", "Spin–orbit coupling is left out, which can move the gradients at and beside Pt. In our tests it moved some heavy elements' by next to nothing, and Bi's in Bi₂Se₃ by over half.", "We haven't compared a gradient at Pt with measurement, so the known error doesn't cover it."], "caution": "Some of these results are doubtful; see the notes after them.", "structure": {"cell": {"a": 4.159, "c": 7.279}, "sites": [["Sr", "1a", 0, 0, 0], ["Pt", "2d", "1/3", "2/3", 0.3253], ["Cu", "1b", 0, 0, 0.5], ["Si", "2d", "1/3", "2/3", 0.6774]], "relaxed_in": "r²SCAN", "starting_structure": "a calculated one from the Alexandria database"}, "values": {"sites": {"Sr": {"Vzz_1e21_V_per_m2": -3.35, "asymmetry": 0.0, "isotope": "87Sr", "quadrupole_coupling_size_MHz": 24.7, "highest_NQR_line_MHz": 4.12}, "Pt": {"Vzz_1e21_V_per_m2": 9.1, "asymmetry": 0.0, "Vzz_axis": "along c (towards a neighbouring Si)"}, "Cu": {"Vzz_1e21_V_per_m2": 2.14, "asymmetry": 0.0, "isotope": "63Cu", "quadrupole_coupling_size_MHz": 11.4, "highest_NQR_line_MHz": 5.69}, "Si": {"Vzz_1e21_V_per_m2": 3.1, "asymmetry": 0.0}}}, "ground_state": {"method": "r²SCAN", "program": "dft", "energy_above_hull_meV_per_atom": 46, "magnetic_order": "none"}, "notes_on_the_results": {"notes": ["At Pt, a coarser mesh of k-points changes the gradient by 11%.", "By Löwdin's projections in the DFT code, Pt's d orbitals hold 9.01 electrons, and dxy + dx²−y² − (dxz + dyz)/2 − dz² is −0.07, with z along the axis of Vzz. These counts move charge from anions to cations, so they compare only between sites with like neighbours, and to about 0.03 electron. A positive imbalance makes Vzz more positive, but uneven p orbitals, which aren't counted, often outweigh it.", "The gradient at Pt is what is left of large parts that cancel.", "At Sr, Cu and Si, a coarser mesh of k-points may change the gradient by up to a quarter, or by 0.04 × 10²¹ V/m² where it is small."]}, "run_times": {"this_property": ["r²SCAN single point with electric field gradients (6 atoms, 4,400 k-points): 36 s on 4 vCPUs (Intel Xeon).", "r²SCAN single point with electric field gradients on a coarser k-mesh as a check (6 atoms, 2,025 k-points): 48 s on 4 vCPUs (Intel Xeon).", "r²SCAN single point (6 atoms, 972 k-points): 14 s on 4 vCPUs (AMD EPYC).", "Together these used 6.5 vCPU-minutes."]}}